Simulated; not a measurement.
{"formula": "Eu6AsO12", "space_group": "R-3", "property": "Bader charges", "method": {"name": "r²SCAN, with Bader's analysis of the density", "program": "our DFT code", "known_error": "In our tests on over 100 crystals, our DFT code's and VASP's mean charges of an element differed by 0.01 e in the median, and by about 0.3 e at most, in perchlorates, where our DFT code's match a calculation with all the electrons."}, "notes": ["A Bader charge is not an oxidation state: in a salt it's usually smaller, and in an alloy it also counts how the atoms share the space.", "Our own script averages the atoms' charges, and gives any maximum of the density on a bond between two like atoms of a non-metal or metalloid to those atoms.", "Electrons between the atoms, as in an electride, count as an atom's unless the density has a maximum there.", "The remaining notes are on the crystal's structure and ground state.", "r²SCAN can make the volume of a compound of divalent Eu 5% too small. It also binds trivalent Eu too weakly, by about 0.6 eV for each Eu atom beyond its usual error, in our test against measurement.", "r²SCAN can choose the wrong magnetic order in a metal."], "caution": "The crystal's structure or ground state is in some doubt; see the notes after the results.", "values": {"mean_charges_e": {"Eu": 2.08, "As": 2.8, "O": -1.27}, "mean_basin_volumes_Å3": {"Eu": 14.9, "As": 6.4, "O": 13.8}}, "structure": {"cell": {"a": 9.796, "c": 9.456}, "sites": [["Eu", "18f", 0.0511, 0.2594, 0.6548], ["As", "3a", 0, 0, 0], ["O", "18f", 0.0345, 0.2273, 0.4037], ["O", "18f", 0.0436, 0.1792, 0.894]], "relaxed_in": "r²SCAN", "starting_structure": "a guess, made by putting other elements into a known structure and scaling its cell"}, "ground_state": {"method": "r²SCAN", "program": "our DFT code", "energy_above_hull_meV_per_atom": 15, "magnetic_order": "ferromagnetic"}, "notes_on_the_results": {"notes": ["The remaining notes are on the crystal's structure and ground state.", "Its Eu has a moment of about 6 μB, which marks it as trivalent, or nearly so. The real trivalent ion has no moment in its ground state, since its orbital moment, which is left out here, cancels its spin. r²SCAN also puts its one empty majority-spin 4f level at or just above the Fermi level, which closes any real gap or makes it far too narrow.", "r²SCAN puts europium's filled 4f states too high, which often closes a gap, and then makes its magnetic order unreliable. In that functional the crystal's electrons nearly fill whole bands, so the real one may well be a semiconductor."]}, "run_times": {"this_property": ["Our DFT code, r²SCAN single point with Bader charges (19 atoms, 432 k-points, spin-polarised): 2.0 min on 16 vCPUs (Intel Xeon)."]}}